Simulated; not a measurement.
{"material": "HfO2 with Zr on 50% of the cation sites, stress-free", "wanted": "its permittivity, stiffness and piezoelectric constants", "series": ["HfO2 with n Zr on cation sites, in a cell of 32 formula units, stress-free: the number n changes", "HfO2 with 16 Zr on cation sites, in a cell of 32 formula units, stress-free: the dopants' arrangement changes"], "method": "Plane-wave PAW DFT in our DFT code, at 0 K, in a neutral periodic cell of 32 formula units, Hf16Zr16O64, with a smooth cutoff centred at 570 eV (510 in HSE06). Structures were searched with the learned potential PET-MAD, and relaxed on the forces of r²SCAN+rVV10. The cations are in one fixed quasi-random arrangement. The search for the tetragonal phase leans against forms in which Hf and Zr lose their eighth bond, so such a form can lie lower. The cell's edges are relaxed and its angles held, but for the monoclinic one. Values in r²SCAN, PBEsol, LDA and HSE06 are each relaxed again in that functional, on its own lattice. Gaps are between the last filled and the first empty level on four k-points that include Γ, after a search for lower electronic states. Optical permittivities and Born charges are by perturbation theory, on k-points that our DFT code refines. The ions' harmonic response, the stiffness and the Berry phases are by finite differences on the k-point (¼, ¼, ¼), and in HSE06 on those four points.", "definitions": "Permittivities are relative and at fixed strain, stiffnesses are at fixed field, and piezoelectric constants are the proper ones. All are those of one domain, with no part from moving walls, hopping defects or a change of phase. Axes 1, 2 and 3 are x, y and z, which lie along or near each cell's a, b and c. In the polar phase a is the long axis, and c points along the polarisation as counted from the fluorite structure. The tetragonal phase has a cell like the fluorite's, and its fourfold axis is that of its largest shift, which is usually a. d33f is along c, with the plane across it clamped. A mean is a third of the trace. The effective polar frequency is that at which one vibration with all the Born charges' strength would give the ions' part of the permittivity. The shifts are means along axis 3, for a field or a strain along it, and linearity is tested only there. Coordinations are Hoppe's effective ones.", "known_errors": ["Mean errors of r²SCAN+rVV10 against measurements at room temperature, with marks that were set beforehand: monoclinic and polar fluorites' static permittivity, 17% on 4 values (mark 25%); bulk yttria-stabilised zirconia's static permittivity, 21% on 4 values (mark 20%) and 44% on 1 change with doping, which misses; doped tetragonal and cubic films' static permittivity, 41% on 6 values (mark 25%), which misses; yttria-stabilised zirconia's optical permittivity, 9% on 1 value (mark 10%).", "For HfO2 and its alloys alone, the sizes were off by these amounts: static permittivity −31 to +145% (8 values).", "For ZrO2 and its alloys alone, the sizes were off by these amounts: static permittivity −11 to +27% (6 values); optical permittivity +9% (1 value).", "Laboratories differ by up to about half on these permittivities. Stiffnesses, piezoelectric constants, strained films and uncompensated vacancies weren't checked against measurements.", "Against denser k-meshes, in one or two doped cells, the semilocal permittivities, stiffnesses and e33 moved by 0.2% at most, and the shears' e by under 2%, but the one k-point splits tetragonal HfO2's two equal principal values by up to 6%.", "In 16 polar cells VASP, along our DFT code's patterns of shifts, differed on average by 2.9% in the ions' part of ε33, 3.7% in e33 and 0.6% in C33.", "In 3 doped hafnias, the standard deviation between two or three quasi-random arrangements was 0 to 2% in the monoclinic phase's mean static permittivity, 1 to 5% in the polar one's, 18 to 39% in the tetragonal one's and 7 to 43% in e33.", "In 5 doped zirconias, the standard deviation between two or three quasi-random arrangements was 0 to 1% in the monoclinic phase's mean static permittivity, 1 to 10% in the polar one's, 2 to 7% in the tetragonal one's and 3 to 32% in e33."], "doubts": ["Some of these results are doubtful; see the notes after them."], "phases": {"polar orthorhombic (Pca2₁)": {"mean_static_permittivity": {"r²SCAN+rVV10": 22.9, "r²SCAN": 23.6, "PBEsol": 24.2, "LDA": 22.7, "HSE06": 22.7}, "static_permittivity_11_22_33": {"r²SCAN+rVV10": [20.0, 24.8, 23.8], "r²SCAN": [20.5, 25.8, 24.6], "PBEsol": [21.3, 26.8, 24.6], "LDA": [20.1, 25.1, 23.0], "HSE06": [19.7, 24.6, 23.7]}, "mean_optical_permittivity": {"r²SCAN+rVV10": 4.9, "r²SCAN": 4.88, "PBEsol": 5.33, "LDA": 5.33, "HSE06": 4.56}, "e33_C_per_m2": {"r²SCAN+rVV10": -1.52, "r²SCAN": -1.37, "PBEsol": -1.44, "LDA": -1.61, "HSE06": -1.35}, "e31_C_per_m2": {"r²SCAN+rVV10": -1.6, "r²SCAN": -1.87, "PBEsol": -1.54, "LDA": -1.24, "HSE06": -1.92}, "e32_C_per_m2": {"r²SCAN+rVV10": -1.65, "r²SCAN": -1.66, "PBEsol": -1.58, "LDA": -1.52, "HSE06": -1.59}, "e15_C_per_m2": {"r²SCAN+rVV10": -0.24, "r²SCAN": -0.3, "PBEsol": -0.24, "LDA": -0.17, "HSE06": -0.31}, "e24_C_per_m2": {"r²SCAN+rVV10": 0.68, "r²SCAN": 0.68, "PBEsol": 0.73, "LDA": 0.74, "HSE06": 0.59}, "d33_pm_per_V": {"r²SCAN+rVV10": -2.4, "r²SCAN": -1.7, "PBEsol": -2.3, "LDA": -3.0, "HSE06": -1.7}, "d31_pm_per_V": {"r²SCAN+rVV10": -2.4, "r²SCAN": -3.6, "PBEsol": -2.4, "LDA": -1.1, "HSE06": -4.0}, "d32_pm_per_V": {"r²SCAN+rVV10": -2.4, "r²SCAN": -2.3, "PBEsol": -2.4, "LDA": -2.3, "HSE06": -1.9}, "d15_pm_per_V": {"r²SCAN+rVV10": -2.5, "r²SCAN": -3.3, "PBEsol": -2.7, "LDA": -1.8, "HSE06": -3.5}, "d24_pm_per_V": {"r²SCAN+rVV10": 7.3, "r²SCAN": 7.4, "PBEsol": 8.4, "LDA": 8.1, "HSE06": 6.2}, "d33f_pm_per_V": {"r²SCAN+rVV10": -3.89, "r²SCAN": -3.48, "PBEsol": -3.82, "LDA": -4.16, "HSE06": -3.32}, "C11_C22_C33_GPa": {"r²SCAN+rVV10": [397, 404, 391], "r²SCAN": [374, 403, 395], "PBEsol": [381, 388, 377], "LDA": [419, 407, 388], "HSE06": [370, 415, 407]}, "C23_C13_C12_GPa": {"r²SCAN+rVV10": [131, 116, 154], "r²SCAN": [130, 108, 143], "PBEsol": [129, 116, 151], "LDA": [137, 133, 171], "HSE06": [133, 105, 141]}, "C44_C55_C66_GPa": {"r²SCAN+rVV10": [93, 95, 135], "r²SCAN": [92, 89, 130], "PBEsol": [87, 89, 128], "LDA": [92, 98, 138], "HSE06": [95, 88, 130]}, "Hill_bulk_and_shear_moduli_GPa": {"r²SCAN+rVV10": [221, 116], "r²SCAN": [214, 113], "PBEsol": [215, 109], "LDA": [232, 116], "HSE06": [216, 115]}, "gap_eV": {"r²SCAN+rVV10": 4.58, "r²SCAN": 4.57, "PBEsol": 4.03, "LDA": 4.06, "HSE06": 5.75}, "lattice_constants_A": {"r²SCAN+rVV10": [5.25, 5.04, 5.063], "r²SCAN": [5.267, 5.051, 5.078], "PBEsol": [5.242, 5.034, 5.056], "LDA": [5.198, 4.997, 5.014], "HSE06": [5.256, 5.046, 5.072]}, "what_explains_them_in_r²SCAN+rVV10": {"volume_per_cation_site_A3": 33.49, "density_g_per_cm3": 8.272, "by_element": {"Zr": {"coordination": 6.8, "bond_A": 2.145, "bader_charge_e": 2.69, "mean_born_charge_e": 5.34, "shift_against_O_pm_per_MV_per_cm": 0.79, "shift_against_O_pm_per_percent_of_strain": -1.15}, "Hf": {"coordination": 6.8, "bond_A": 2.134, "bader_charge_e": 2.73, "mean_born_charge_e": 5.25, "shift_against_O_pm_per_MV_per_cm": 0.72, "shift_against_O_pm_per_percent_of_strain": -1.06}, "O": {"coordination": 3.4, "bond_A": 2.138, "bader_charge_e": -1.36, "mean_born_charge_e": -2.65}}, "anions'_mean_polar_shift_A": 0.288, "effective_polar_frequency_per_cm": 310, "ions'_part_of_the_permittivity_33": {"linear": 19.0, "between fields of ±1 MV/cm": 19.0}, "with_the_ions_clamped": {"e33_C_per_m2": 0.64, "C33_GPa": 438}, "ions'_part_of_e33_C_per_m2": {"linear": -2.16, "between strains of ±0.5%": -2.17}}}, "tetragonal (P4₂/nmc)": {"mean_static_permittivity": {"r²SCAN+rVV10": 60.3, "r²SCAN": 78.0, "PBEsol": 63.5, "LDA": 46.2, "HSE06": 63.0}, "static_permittivity's_principal_values": {"r²SCAN+rVV10": [17.6, 80.2, 83.0], "r²SCAN": [17.5, 105.5, 110.9], "PBEsol": [18.8, 84.2, 87.6], "LDA": [19.1, 58.9, 60.5], "HSE06": [17.8, 85.3, 85.9]}, "mean_optical_permittivity": {"r²SCAN+rVV10": 4.94, "r²SCAN": 4.91, "PBEsol": 5.39, "LDA": 5.41, "HSE06": 4.6}, "Hill_bulk_and_shear_moduli_GPa": {"r²SCAN+rVV10": [202, 76]}, "gap_eV": {"r²SCAN+rVV10": 4.83, "r²SCAN": 4.83, "PBEsol": 4.23, "LDA": 4.16, "HSE06": 5.97}, "lattice_constants_A": {"r²SCAN+rVV10": [5.19, 5.064, 5.064], "r²SCAN": [5.213, 5.075, 5.075], "PBEsol": [5.173, 5.057, 5.057], "LDA": [5.107, 5.017, 5.017], "HSE06": [5.194, 5.066, 5.066]}, "share_of_Hf_and_Zr_with_eight_bonds_of_those_that_vacancies_allow": {"r²SCAN+rVV10": 1.0, "r²SCAN": 1.0, "PBEsol": 1.0, "LDA": 1.0, "HSE06": 1.0}, "what_explains_them_in_r²SCAN+rVV10": {"volume_per_cation_site_A3": 33.27, "density_g_per_cm3": 8.328, "by_element": {"Zr": {"coordination": 6.7, "bond_A": 2.153, "bader_charge_e": 2.7, "mean_born_charge_e": 5.4, "shift_against_O_pm_per_MV_per_cm": 2.87}, "Hf": {"coordination": 6.6, "bond_A": 2.142, "bader_charge_e": 2.74, "mean_born_charge_e": 5.32, "shift_against_O_pm_per_MV_per_cm": 3.15}, "O": {"coordination": 3.3, "bond_A": 2.147, "bader_charge_e": -1.36, "mean_born_charge_e": -2.68}}, "anions'_mean_tetragonal_shift_along_a_b_c_A": [0.26, 0.0, 0.0], "effective_polar_frequency_per_cm": 178, "ions'_part_of_the_permittivity_33": {"linear": 76.0, "between fields of ±1 MV/cm": 75.1}}}, "monoclinic (P2₁/c)": {"mean_static_permittivity": {"r²SCAN+rVV10": 18.5, "r²SCAN": 18.8, "PBEsol": 19.4, "LDA": 18.5, "HSE06": 18.1}, "static_permittivity's_principal_values": {"r²SCAN+rVV10": [15.1, 19.3, 21.1], "r²SCAN": [15.5, 19.6, 21.4], "PBEsol": [15.9, 20.1, 22.2], "LDA": [15.0, 19.2, 21.2], "HSE06": [15.2, 18.6, 20.4]}, "mean_optical_permittivity": {"r²SCAN+rVV10": 4.74, "r²SCAN": 4.7, "PBEsol": 5.13, "LDA": 5.14, "HSE06": 4.39}, "Hill_bulk_and_shear_moduli_GPa": {"r²SCAN+rVV10": [181, 99]}, "gap_eV": {"r²SCAN+rVV10": 4.29, "r²SCAN": 4.29, "PBEsol": 3.71, "LDA": 3.72, "HSE06": 5.43}, "lattice_constants_A": {"r²SCAN+rVV10": [5.275, 5.109, 5.208], "r²SCAN": [5.312, 5.133, 5.203], "PBEsol": [5.283, 5.112, 5.194], "LDA": [5.228, 5.067, 5.161], "HSE06": [5.313, 5.138, 5.186]}, "what_explains_them_in_r²SCAN+rVV10": {"angles_deg": [90.0, 90.0, 99.2], "volume_per_cation_site_A3": 34.63, "density_g_per_cm3": 8.0, "by_element": {"Zr": {"coordination": 6.7, "bond_A": 2.14, "bader_charge_e": 2.68, "mean_born_charge_e": 5.25, "shift_against_O_pm_per_MV_per_cm": 0.53}, "Hf": {"coordination": 6.7, "bond_A": 2.129, "bader_charge_e": 2.72, "mean_born_charge_e": 5.19, "shift_against_O_pm_per_MV_per_cm": 0.51}, "O": {"coordination": 3.4, "bond_A": 2.135, "bader_charge_e": -1.35, "mean_born_charge_e": -2.61}}, "effective_polar_frequency_per_cm": 348, "ions'_part_of_the_permittivity_33": {"linear": 14.4, "between fields of ±1 MV/cm": 14.5}}}}, "changes": {"from": "HfO2, stress-free", "the polar phase's mean static permittivity": {"r²SCAN+rVV10": 2.0, "r²SCAN": 2.0, "PBEsol": 1.9, "LDA": 1.6, "HSE06": 1.9, "methods_agree_on_the_sign": "yes"}, "the polar phase's e33, in C/m²": {"r²SCAN+rVV10": -0.12, "r²SCAN": -0.1, "PBEsol": -0.1, "LDA": -0.14, "HSE06": -0.05, "methods_agree_on_the_sign": "yes"}, "the polar phase's d33 with its plane clamped, in pm/V": {"r²SCAN+rVV10": -0.47, "r²SCAN": -0.38, "PBEsol": -0.4, "LDA": -0.52, "HSE06": -0.21, "methods_agree_on_the_sign": "yes"}, "the tetragonal phase's mean static permittivity": {"r²SCAN+rVV10": -19.3, "r²SCAN": -44.1, "PBEsol": -21.9, "LDA": -10.0, "HSE06": -18.3, "methods_agree_on_the_sign": "yes"}, "the monoclinic phase's mean static permittivity": {"r²SCAN+rVV10": 1.2, "r²SCAN": 1.2, "PBEsol": 1.2, "LDA": 1.0, "HSE06": 1.1, "methods_agree_on_the_sign": "yes"}}, "r²SCAN+rVV10_structure_of_the_polar_phase": {"cell_A": [[10.501, 0.0, 0.0], [0.0, 10.08, 0.0], [0.0, 0.0, 10.126]], "fractional_positions": {"Zr": "0.9838 0.9917 0.9997; 0.9844 0.9915 0.5006; 0.0153 0.7586 0.7503; 0.9839 0.4917 0.4997; 0.0153 0.2582 0.2499; 0.7654 0.9912 0.2503; 0.7657 0.4913 0.7505; 0.5160 0.7594 0.7508; 0.4853 0.4914 0.0005; 0.4847 0.4922 0.4997; 0.5157 0.2580 0.2503; 0.2341 0.7586 0.0008; 0.2657 0.4914 0.7499; 0.2652 0.4919 0.2501; 0.2347 0.2581 0.9996; 0.2348 0.2578 0.5001", "Hf": "0.0158 0.7588 0.2498; 0.9836 0.4907 0.0004; 0.0159 0.2589 0.7498; 0.7658 0.9919 0.7495; 0.7342 0.7591 0.0005; 0.7338 0.7592 0.4996; 0.7662 0.4915 0.2493; 0.7335 0.2584 0.9992; 0.7337 0.2588 0.5002; 0.4840 0.9911 0.0000; 0.4840 0.9908 0.5006; 0.5167 0.7589 0.2503; 0.5161 0.2581 0.7494; 0.2663 0.9912 0.7503; 0.2667 0.9901 0.2505; 0.2337 0.7595 0.5000", "O": "0.8652 0.8556 0.8745; 0.8820 0.8554 0.6244; 0.8670 0.8533 0.3743; 0.8830 0.8538 0.1243; 0.9353 0.5884 0.8196; 0.8162 0.5907 0.5688; 0.9338 0.5889 0.3165; 0.8155 0.5892 0.0678; 0.8671 0.3541 0.8750; 0.8831 0.3542 0.6245; 0.8650 0.3554 0.3745; 0.8827 0.3557 0.1241; 0.9333 0.0893 0.8164; 0.8149 0.0896 0.5683; 0.9345 0.0881 0.3181; 0.8158 0.0902 0.0683; 0.6173 0.8959 0.8754; 0.6335 0.8957 0.6245; 0.6160 0.8937 0.3757; 0.6329 0.8943 0.1246; 0.6847 0.6608 0.8208; 0.5673 0.6613 0.5689; 0.6840 0.6603 0.3189; 0.5662 0.6616 0.0695; 0.6165 0.3928 0.8745; 0.6337 0.3933 0.6247; 0.6176 0.3948 0.3742; 0.6347 0.3940 0.1245; 0.6835 0.1603 0.8183; 0.5654 0.1603 0.5686; 0.6843 0.1602 0.3203; 0.5667 0.1596 0.0683; 0.3668 0.8569 0.8755; 0.3830 0.8557 0.6248; 0.3669 0.8546 0.3754; 0.3844 0.8557 0.1259; 0.4349 0.5894 0.8182; 0.3160 0.5903 0.5674; 0.4344 0.5901 0.3170; 0.3158 0.5890 0.0674; 0.3674 0.3547 0.8736; 0.3842 0.3552 0.6246; 0.3667 0.3557 0.3743; 0.3837 0.3552 0.1242; 0.4334 0.0900 0.8196; 0.3162 0.0883 0.5696; 0.4341 0.0882 0.3204; 0.3164 0.0884 0.0701; 0.1171 0.8955 0.8743; 0.1344 0.8949 0.6250; 0.1174 0.8941 0.3746; 0.1333 0.8945 0.1261; 0.1846 0.6613 0.8183; 0.0664 0.6616 0.5677; 0.1834 0.6614 0.3192; 0.0653 0.6600 0.0694; 0.1155 0.3945 0.8747; 0.1330 0.3940 0.6249; 0.1164 0.3938 0.3744; 0.1327 0.3951 0.1237; 0.1832 0.1602 0.8168; 0.0651 0.1611 0.5689; 0.1844 0.1590 0.3178; 0.0658 0.1609 0.0675"}}, "notes_on_the_results": {"doubts": ["The methods disagree widely on the tetragonal phase's mean static permittivity: from 46.2 to 78.0."]}, "run_times": ["one phase's search with PET-MAD, and its r²SCAN+rVV10 relaxations in our DFT code, 3 runs (96 atoms): 66 to 90 s each on 4 vCPUs (AMD EPYC).", "one phase's search with PET-MAD, and its r²SCAN+rVV10 relaxations in our DFT code, 3 runs (96 atoms): 46 to 81 s each on 8 vCPUs (AMD EPYC).", "r²SCAN+rVV10 relaxations and responses to fields and strains, for 3 phases, in our DFT code (96 atoms): 4,434 s on 8 vCPUs (AMD EPYC).", "the phases relaxed again in r²SCAN, in our DFT code, with steps from PET-MAD (96 atoms): 184 s on 4 vCPUs (AMD EPYC).", "r²SCAN relaxations and responses to fields and strains, for 3 phases, in our DFT code (96 atoms): 2,503 s on 8 vCPUs (AMD EPYC).", "the phases relaxed again in PBEsol, in our DFT code, with steps from PET-MAD (96 atoms): 136 s on 4 vCPUs (AMD EPYC).", "PBEsol relaxations and responses to fields and strains, for 3 phases, in our DFT code (96 atoms): 2,048 s on 8 vCPUs (AMD EPYC).", "the phases relaxed again in LDA, in our DFT code, with steps from PET-MAD (96 atoms): 180 s on 4 vCPUs (AMD EPYC).", "LDA relaxations and responses to fields and strains, for 3 phases, in our DFT code (96 atoms): 1,521 s on 8 vCPUs (AMD EPYC).", "HSE06 relaxations and responses to fields and strains, for 3 phases, in our DFT code (96 atoms): 446 s on one H100."]}